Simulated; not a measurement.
{"material": "amorphous Zr₃₁Cu₂₇Mo₂₆N₁₆", "nominal_atomic_percent": {"Cu": 27.0, "Mo": 26.0, "N": 16.0, "Zr": 31.0}, "how_its_cells_were_made": "The learned potential PET-MAD-S 1.6 cooled 6 melts of about 100 atoms (starting temperature 3200 to 3800 K) at 70 to 83 K/ps, with its pressure corrected to DFT's, to 45% of their starting temperature, and then to 300 K in a few ps. VASP, in r²SCAN at one k-point, without spin, then relaxed each glass's atoms and volume at 0 K. Springs keep nitrogen atoms from pairing while a cell is hot, so a real melt might lose that nitrogen as gas. So fast a quench leaves more disorder than a real glass has, and the composition may really crystallise or unmix.", "cell": "Number 4 of 6. One cell's values scatter about the glass's.", "atoms_in_the_cell": {"Cu": 28, "Mo": 27, "N": 16, "Zr": 32}, "structure": {"method": "A learned potential's quench, relaxed in r²SCAN by VASP.", "cubic_cell_side_angstrom": 11.634, "positions_angstrom": {"Cu": [[2.31, 0.17, 4.17], [3.97, 10.65, 2.31], [10.66, 1.06, 0.35], [1.75, 8.93, 1.09], [1.85, 11.55, 8.45], [3.29, 9.5, 4.32], [0.23, 6.59, 7.5], [10.12, 2.36, 6.0], [8.42, 9.27, 6.22], [3.86, 9.47, 0.09], [0.65, 0.75, 2.36], [11.32, 4.55, 6.01], [4.64, 5.83, 2.11], [11.15, 3.06, 10.29], [11.34, 0.29, 5.01], [0.6, 0.84, 10.25], [10.85, 9.2, 5.89], [7.14, 7.75, 7.47], [1.4, 10.64, 6.17], [7.4, 7.69, 1.65], [5.26, 7.45, 0.39], [9.76, 10.14, 3.89], [0.21, 10.67, 0.8], [1.68, 10.26, 10.52], [9.05, 5.92, 2.05], [10.99, 11.36, 7.42], [3.73, 8.14, 2.1], [8.68, 3.3, 10.26]], "Mo": [[9.72, 8.05, 8.15], [4.68, 5.29, 10.33], [11.32, 6.75, 4.48], [0.43, 9.26, 8.29], [6.1, 2.76, 10.12], [4.58, 6.81, 7.68], [11.28, 7.42, 10.21], [10.46, 10.35, 10.14], [5.57, 8.3, 9.53], [2.56, 0.45, 0.53], [9.46, 6.52, 6.16], [1.77, 7.23, 3.33], [3.3, 1.7, 2.51], [6.87, 5.32, 3.33], [2.25, 4.69, 3.14], [5.84, 9.19, 5.6], [9.32, 10.15, 1.18], [10.11, 5.23, 11.38], [7.01, 2.56, 5.4], [7.99, 2.86, 7.65], [9.83, 3.39, 1.34], [7.39, 10.8, 2.76], [11.51, 4.96, 2.5], [5.81, 8.89, 3.26], [5.38, 0.72, 0.88], [6.45, 10.08, 0.49], [9.69, 1.15, 9.08]], "N": [[4.04, 8.24, 6.22], [1.43, 6.69, 10.48], [4.84, 11.03, 6.1], [8.21, 10.34, 11.06], [2.74, 4.22, 11.06], [4.47, 5.18, 6.11], [10.35, 8.76, 11.47], [9.39, 6.47, 9.62], [6.43, 2.61, 0.49], [8.04, 0.7, 8.0], [5.72, 10.34, 8.69], [7.57, 0.9, 4.0], [2.56, 3.26, 7.79], [6.35, 6.59, 10.62], [4.84, 1.68, 9.0], [5.03, 2.15, 5.92]], "Zr": [[0.5, 2.28, 7.75], [7.85, 10.35, 8.93], [9.28, 4.32, 4.34], [6.73, 5.49, 5.99], [8.45, 7.89, 3.98], [4.34, 6.81, 4.62], [6.98, 2.54, 2.55], [2.75, 8.01, 9.64], [8.65, 0.22, 5.87], [2.24, 6.05, 0.64], [4.58, 3.67, 4.3], [0.7, 9.82, 3.5], [2.99, 2.36, 9.83], [5.94, 0.65, 7.49], [8.36, 7.94, 10.85], [0.81, 2.62, 4.21], [9.64, 1.15, 2.97], [2.27, 4.75, 6.15], [8.07, 0.9, 11.6], [1.78, 4.98, 9.25], [7.36, 5.52, 9.03], [4.33, 3.52, 0.85], [1.87, 7.96, 6.17], [10.19, 4.77, 8.38], [5.34, 0.37, 4.33], [4.82, 3.7, 7.64], [10.89, 7.75, 1.64], [4.51, 11.41, 10.12], [7.08, 4.94, 0.47], [3.07, 1.41, 6.36], [3.82, 9.89, 7.53], [1.2, 3.05, 0.74]]}}, "density": {"method": "The volume that VASP's r²SCAN gave after the learned potential's quench.", "known_error": "Against 31 measured amorphous metals it was 3% high on average, and its root-mean-square error in a change was 9%.", "g_per_cm3": 7.92}, "resistivity": {"method": "Calculated by the Kubo–Greenwood formula, in r²SCAN without spin, by our plane-wave PAW DFT code, at 500 eV on a shifted 3×3×3 mesh. The formula's delta function is broadened to a half-width of 0.1 eV at 1/e of its height. The conductivity is averaged over the axes. The structure is VASP's relaxed one, with no thermal motion, so the temperature enters only by the Fermi function. Spin–orbit coupling, localisation beyond the cell, and a real sample's impurities, voids and surfaces are left out.", "known_error": "It narrowly missed our bar on 93 measured amorphous metals with under 40% of Mn, Fe and Co. It was about 10% low on average, and the root-mean-square error of the logarithm was 26% (32% among films), against 53% for one constant. By a split made afterwards, the 71 that are based on transition metals give 21% against 28%, with 83% of clearly different pairs in the right order, where our bar is 85%. All ten that measure over 300 µΩ cm came out at 0.4 to 0.7 of that. Only one of the 93 held nitrogen, and none was a boride or phosphide of an early transition metal.", "at_300_k_microohm_cm": 180.0, "at_other_broadenings_microohm_cm": {"0.05 eV": 176.0, "0.2 eV": 185.0, "0.4 eV": 179.0}, "notes_on_the_results": {"cautions": ["Among the checked alloys that were calculated at 100 to 200 µΩ cm, one constant did as well as this method (22%), so a small difference from another such alloy may not be real."]}}, "density_of_states": {"method": "Our sums over the same levels, in r²SCAN without spin, by our plane-wave PAW DFT code, each broadened by exp(−x²/s²) with s = 0.15 eV, and counting both spins.", "known_error": "It wasn't checked against measurements. A measured Sommerfeld coefficient is larger than the bare one, by the electrons' coupling to vibrations and spins.", "at_the_fermi_level_per_ev_and_atom": 0.6}, "run_times": ["r²SCAN ground state and Kubo–Greenwood sums in our DFT code (103 atoms): 289 s on 16 vCPUs (AMD EPYC)."]}